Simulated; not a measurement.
{"formula": "YAl3", "space_group": "P6_3/mmc", "property": "Bader charges", "method": {"name": "r²SCAN, with Bader's analysis of the density", "program": "our DFT code", "known_error": "In our tests on over 100 crystals, our DFT code's and VASP's mean charges of an element differed by 0.01 e in the median, and by about 0.3 e at most, in perchlorates, where our DFT code's match a calculation with all the electrons."}, "notes": ["A Bader charge is not an oxidation state: in a salt it's usually smaller, and in an alloy it also counts how the atoms share the space.", "Our own script averages the atoms' charges, and gives any maximum of the density on a bond between two like atoms of a non-metal or metalloid to those atoms.", "Electrons between the atoms, as in an electride, count as an atom's unless the density has a maximum there."], "values": {"mean_charges_e": {"Y": 1.43, "Al": -0.48}, "mean_basin_volumes_Å3": {"Y": 16.6, "Al": 20.7}}, "structure": {"cell": {"a": 6.287, "c": 4.589}, "sites": [["Y", "2c", "1/3", "2/3", 0.25], ["Al", "6h", 0.8553, 0.7106, 0.25]], "relaxed_in": "r²SCAN", "starting_structure": "a calculated one from the Materials Project"}, "ground_state": {"method": "r²SCAN", "program": "our DFT code", "energy_above_hull_meV_per_atom": 0, "magnetic_order": "none"}, "run_times": {"this_property": ["Our DFT code, r²SCAN single point with Bader charges (8 atoms, 704 k-points): 19 s on 4 vCPUs (Intel Xeon)."]}}